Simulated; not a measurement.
{"formula": "C8H14N2O7S2", "space_group": "P2/c", "property": "electric field gradients and quadrupole couplings", "method": {"name": "r²SCAN+rVV10", "program": "dft", "known_error": "In our tests on 74 crystals, 83 quadrupole couplings of various elements lay typically 10% from the measured ones, and within 25% four times in five, though small ones can be far off."}, "notes": ["The gradients are for atoms at rest. Vzz is the tensor's principal value of largest size. A coupling is the size of eQVzz/h, for the isotope's tabulated quadrupole moment Q (Stone, IAEA, INDC(NDS)-0833, 2021). A site's number counts its element's sites in the structure's order.", "Our tests had no ²H, and no ¹⁴N in a molecule. Where water or a CH₃, NH₃ or NH₄ group turns, a measured coupling is an average, and can be far smaller.", "The remaining notes are on the crystal's structure and ground state.", "In a crystal of molecules, the gap in r²SCAN+rVV10 was typically 35 to 45% narrower than by G₀W₀ in our tests."], "caution": "Some of these results are doubtful; see the notes after them.", "structure": {"cell": {"a": 8.293, "b": 5.356, "c": 14.816, "beta": 91.36}, "sites": [["C", "4g", 0.1898, 0.0984, 0.4806], ["C", "4g", 0.2803, 0.4487, 0.4034], ["C", "4g", 0.4174, 0.384, 0.8771], ["C", "4g", 0.424, 0.2626, 0.2232], ["H", "4g", 0.0528, 0.3472, 0.7955], ["H", "4g", 0.1034, 0.213, 0.5162], ["H", "4g", 0.1125, -0.0176, 0.2093], ["H", "4g", 0.1324, 0.0141, 0.4211], ["H", "4g", 0.2419, -0.0421, 0.5255], ["H", "4g", 0.3805, 0.2749, 0.8179], ["H", "4g", 0.4368, 0.251, 0.9326], ["O", "2e", 0, 0.7602, 0.25], ["O", "4g", 0.1401, 0.502, 0.8848], ["O", "4g", 0.1799, 0.125, 0.1898], ["O", "4g", 0.3231, 0.2519, 0.4526], ["N", "4g", 0.3159, 0.1021, 0.2441], ["S", "4g", 0.3866, 0.4758, 0.1349]], "relaxed_in": "r²SCAN+rVV10", "starting_structure": "a measured one from the Crystallography Open Database"}, "values": {"sites": {"C1": {"Vzz_1e21_V_per_m2": 5.26, "asymmetry": 0.07}, "C2": {"Vzz_1e21_V_per_m2": 3.57, "asymmetry": 0.88}, "C3": {"Vzz_1e21_V_per_m2": 2.48, "asymmetry": 0.59}, "C4": {"Vzz_1e21_V_per_m2": -1.39, "asymmetry": 0.48}, "H1": {"Vzz_1e21_V_per_m2": 3.34, "asymmetry": 0.11, "isotope": "2H", "quadrupole_coupling_size_MHz": 0.231, "highest_NQR_line_MHz": 0.18}, "H2": {"Vzz_1e21_V_per_m2": 2.72, "asymmetry": 0.11, "isotope": "2H", "quadrupole_coupling_size_MHz": 0.188, "highest_NQR_line_MHz": 0.146}, "H3": {"Vzz_1e21_V_per_m2": 2.77, "asymmetry": 0.23, "isotope": "2H", "quadrupole_coupling_size_MHz": 0.192, "highest_NQR_line_MHz": 0.155}, "H4": {"Vzz_1e21_V_per_m2": 2.75, "asymmetry": 0.1, "isotope": "2H", "quadrupole_coupling_size_MHz": 0.19, "highest_NQR_line_MHz": 0.147}, "H5": {"Vzz_1e21_V_per_m2": 2.73, "asymmetry": 0.09, "isotope": "2H", "quadrupole_coupling_size_MHz": 0.188, "highest_NQR_line_MHz": 0.146}, "H6": {"Vzz_1e21_V_per_m2": 2.57, "asymmetry": 0.07, "isotope": "2H", "quadrupole_coupling_size_MHz": 0.178, "highest_NQR_line_MHz": 0.136}, "H7": {"Vzz_1e21_V_per_m2": 2.67, "asymmetry": 0.06, "isotope": "2H", "quadrupole_coupling_size_MHz": 0.185, "highest_NQR_line_MHz": 0.141}, "O1": {"Vzz_1e21_V_per_m2": -12.2, "asymmetry": 0.8, "isotope": "17O", "quadrupole_coupling_size_MHz": 7.57, "highest_NQR_line_MHz": 2.07}, "O2": {"Vzz_1e21_V_per_m2": -14.4, "asymmetry": 0.13, "isotope": "17O", "quadrupole_coupling_size_MHz": 8.9, "highest_NQR_line_MHz": 2.66}, "O3": {"Vzz_1e21_V_per_m2": 20.0, "asymmetry": 0.59, "isotope": "17O", "quadrupole_coupling_size_MHz": 12.4, "highest_NQR_line_MHz": 3.5}, "O4": {"Vzz_1e21_V_per_m2": 15.2, "asymmetry": 0.35, "isotope": "17O", "quadrupole_coupling_size_MHz": 9.42, "highest_NQR_line_MHz": 2.76}, "N": {"Vzz_1e21_V_per_m2": -10.1, "asymmetry": 0.7, "Vzz_axis": "at 36° to its shortest bond (to C)", "isotope": "14N", "quadrupole_coupling_size_MHz": 5.01, "highest_NQR_line_MHz": 4.64}, "S": {"Vzz_1e21_V_per_m2": -23.1, "asymmetry": 0.78, "isotope": "33S", "quadrupole_coupling_size_MHz": 38.7, "highest_NQR_line_MHz": 21.3}}}, "ground_state": {"method": "r²SCAN+rVV10", "program": "dft", "energy_above_hull_meV_per_atom": 315, "magnetic_order": "none"}, "notes_on_the_results": {"notes": ["By Löwdin's projections, N's p orbital along the axis of Vzz holds 1.51 electrons, and the two across it 1.05 each on average. These counts move charge from anions to cations, so they compare only between sites with like neighbours, and to about 0.03 electron. In our tests such counts followed large changes of a gradient, but not always those of about 10%.", "Where the asymmetry is near 1, Vzz's sign and axis say little.", "The remaining notes are on the crystal's structure and ground state.", "Its volume ends 7% smaller than in the measured structure from which it began. The calculation leaves out thermal and zero-point expansion."]}, "run_times": {"this_property": ["r²SCAN+rVV10 single point with electric field gradients (66 atoms, 60 k-points): 22 s on 16 vCPUs (AMD EPYC).", "r²SCAN+rVV10 single point (66 atoms, 60 k-points): 33 s on 16 vCPUs (AMD EPYC).", "Together these used 15 vCPU-minutes."]}}